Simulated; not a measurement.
{"property": "binding energies and charge levels of a defect pair", "host": "wurtzite GaN", "formula": "GaN", "space_group": "P6_3mc", "defect": "In on a site of Ga next to P on a site of N", "symbol": "In_Ga–P_N", "method": "The defects' values and the gaps are calculated by DFT, and not measured. The main ones are the hybrid HSE06's, with r²SCAN's beside them where those were obtained. The program is the DFT code, a plane-wave PAW code, at 420 eV, with one mean-value k-point in each supercell. In every functional the cell is held at r²SCAN's lattice, and the host's sites and the distances between them are r²SCAN's. At each charge r²SCAN relaxed many starts in the small cell (sites, bonds made or broken, spins and random moves), and the best of those in the main cell. HSE06 then relaxed the best few at the charges that might be stable, with further starts where a carrier might settle on one atom. Charged cells have Kumagai and Oba's correction (Phys. Rev. B 89, 195205), by our own code, with the static permittivity. Band edges are the perfect crystal's in the same functional, a hybrid's from a coarse mesh plus r²SCAN's change to a fine one, and they aren't shifted to the measured gap. As a check of the size, r²SCAN's lowest structures were relaxed again in the large cell. There is no spin–orbit coupling, dispersion term or vibrational energy. Each run's spin is collinear and fixed. Open shells with no net spin were tried only on dangling bonds in a covalent crystal, or where some moments had turned over by themselves. Holes on separate anions were mostly tried only with parallel spins, so their net spin is undecided.", "known_error": "Against 60 measured levels of pairs, most of them in Si and none a deep one in an oxide, this method's HSE06 missed by 0.09 eV on average and by at most 0.42, so close levels or spins may be in the wrong order, and 14 of the 60 came out metastable or at or beyond a band's edge. Against 18 measured binding energies HSE06 missed by 0.21 eV on average and by at most 0.74, nearly always binding too strongly. Other functionals' values weren't checked against measurements. Levels in wide-gap oxides and nitrides are probably less sure, since they move with the share of exact exchange. The large cell moved about 95% of r²SCAN's levels and bindings by 0.09 eV or less, though it tends to move a layered host's further. Searching 61 defects again, with three times the random moves, found a lower state in HSE06 for 5 of them, by 0.2 to 0.5 eV, and at 7 of 183 stable charges.", "definitions": "The two parts are nearest neighbours of their kinds of site, and an interstitial lies beside its partner or on an atom beside it. A binding energy is the separate parts' energy less the pair's, so it's positive where they attract. At a fixed charge the parts share it in the cheapest way that their counted states allow, which may leave a hole (h⁺) or an electron (e⁻) to the crystal. At a given Fermi level each has its own stable charge, and electrons come and go at that level. A neutral defect is the lowest of its neutral state and its charged ones with their carriers given to the crystal, at the band's edge or self-trapped. Each charge has the lowest sites, shape and spin that were found for it, so a level may join states on unlike sites. Levels are thermodynamic. Stable charges, structures and unlabelled values are HSE06's. A level at or just beyond an edge is of a localised state, and may lie inside the real gap, above all where HSE06's is too narrow. Another functional's values are for the same charges, from its own valence band, and may lie outside its own gap. They're left out where no such state was obtained in it, or its lowest isn't counted. A state isn't counted if a carrier has over 30% of its weight spread on the far half of the atoms, so shallow, hydrogen-like levels are missing, and such a donor or acceptor shows as charged across the gap. Nor is one in which the host breaks down at an extreme charge, by joining its anions with more holes than the parts bring or by further atoms leaving their sites, though most that have a milder charge's shape do count, as do most pairs with v_O at +2. Such states weren't searched in full. A state's energy is its cell's less the perfect cell's, with its electrons exchanged at the valence band's top and no reservoir for its atoms. Its nearest atoms are in Å from its middle. An atom's moment is the spin in its share of the cell, which can be a neighbour's dangling bond's. A small v is a vacancy.", "notes_with_values_in_HSE06_unless_they_name_another_method": [], "band_gap_eV": {"HSE06": 3.2, "r2SCAN": 2.35}, "binding_energies": {"at_fixed_charge": [{"reaction": "In_Ga(0) + P_N(+1) + h⁺ → In_Ga–P_N(+2)", "binding_eV": {"HSE06": -0.07}}, {"reaction": "In_Ga(0) + P_N(+1) → In_Ga–P_N(+1)", "binding_eV": {"HSE06": -0.14, "r2SCAN": -0.23, "r2SCAN_in_the_large_cell": -0.24}}, {"reaction": "In_Ga(0) + P_N(0) → In_Ga–P_N(0)", "binding_eV": {"HSE06": -0.23, "r2SCAN": -0.25, "r2SCAN_in_the_large_cell": -0.23}}], "by_fermi_level_in_HSE06": [{"fermi_level": "the valence band's top", "reaction": "In_Ga(0) + P_N(+1) → In_Ga–P_N(+2) + e⁻", "binding_eV": {"HSE06": -0.07}}, {"fermi_level": "mid-gap", "reaction": "In_Ga(0) + P_N(0) → In_Ga–P_N(0)", "binding_eV": {"HSE06": -0.23}}, {"fermi_level": "the conduction band's bottom", "reaction": "In_Ga(0) + P_N(0) → In_Ga–P_N(0)", "binding_eV": {"HSE06": -0.23}}], "between_neutral_defects_in_HSE06": {"binding_eV": {"HSE06": -0.23}, "with_their_carriers_in_the_crystal": []}, "further_apart_in_r2SCAN": {"charge": 0, "about": "Some pairings beyond nearest neighbours, on the nearest pair's kinds of site, each relaxed once at its spin, with no search. A negative energy means that it's bound more strongly.", "pairings": [{"sites_apart_Å": 3.23, "energy_above_the_nearest_pair_eV": {"r2SCAN": -0.55}}, {"sites_apart_Å": 3.73, "energy_above_the_nearest_pair_eV": {"r2SCAN": -0.36}}, {"sites_apart_Å": 3.74, "energy_above_the_nearest_pair_eV": {"r2SCAN": -0.31}}, {"sites_apart_Å": 4.54, "energy_above_the_nearest_pair_eV": {"r2SCAN": -0.19}}]}}, "stable_charges_in_HSE06": [2, 1, 0], "charge_transition_levels": [{"transition": "(+2/+1)", "above_valence_band_eV": {"HSE06": 0.07}, "below_conduction_band_in_HSE06_eV": 3.13}, {"transition": "(+1/0)", "above_valence_band_eV": {"HSE06": 0.25, "r2SCAN": -0.06, "r2SCAN_in_the_large_cell": -0.07}, "below_conduction_band_in_HSE06_eV": 2.94}], "parts_alone": {"In_Ga": {"stable_charges_in_HSE06": [0], "charge_transition_levels": []}, "P_N": {"stable_charges_in_HSE06": [1, 0], "charge_transition_levels": [{"transition": "(+1/0)", "above_valence_band_eV": {"HSE06": 0.16, "r2SCAN": -0.08, "r2SCAN_in_the_large_cell": -0.07}, "below_conduction_band_in_HSE06_eV": 3.04}]}}, "states": [{"method": "HSE06", "charge": 4, "stable_for_fermi_levels_eV": null, "net_spin_μB": 0, "structure": "One P lies between the sites, with 2 N at 1.75 Å, 3 Ga at 2.36 to 2.57 Å and 1 In at 2.48 Å. One In lies 0.33 Å from a 4-fold site of Ga, with 3 N at 2.06 to 2.09 Å and 1 P at 2.48 Å. A 4-fold site of N is empty, 1.52 Å from the P and 2.28 Å from the In. Those two atoms are 2.48 Å apart.", "energy_eV": {"HSE06": -2186.245}, "of_which_Kumagai_Oba_correction_eV": 2.959}, {"method": "HSE06", "charge": 3, "stable_for_fermi_levels_eV": null, "net_spin_μB": 1, "structure": "One P lies 0.87 Å from a 4-fold site of N, with 1 N at 1.76 Å and 3 Ga at 2.28 to 2.33 Å. One In lies on a 4-fold site of Ga, with 3 N at 2.07 to 2.08 Å. Those two atoms are 2.79 Å apart. Of the host's other atoms, these have drawn apart: Ga–N from 1.95 to 2.98 Å. Its largest moments, in μB, are 0.38 on P and 0.20 on N.", "energy_eV": {"HSE06": -2186.269}, "of_which_Kumagai_Oba_correction_eV": 1.806}, {"method": "HSE06", "charge": 2, "stable_for_fermi_levels_eV": [0.0, 0.07], "net_spin_μB": 0, "structure": "One P lies 0.71 Å from a 4-fold site of N, with 1 N at 1.83 Å, 3 Ga at 2.24 to 2.26 Å and 1 In at 2.63 Å. One In lies on a 4-fold site of Ga, with 3 N at 2.08 to 2.10 Å and 1 P at 2.63 Å. Those two atoms are 2.63 Å apart. Of the host's other atoms, these have drawn apart: Ga–N from 1.95 to 2.97 Å.", "energy_eV": {"HSE06": -2186.713}, "of_which_Kumagai_Oba_correction_eV": 0.905, "nearest_atoms": ["P -0.02 1.25 -0.42", "In 0.02 -1.25 0.42", "N -1.00 2.79 -0.35", "N -1.66 -2.24 -0.31", "N 0.08 -1.24 2.50", "N 1.76 -2.18 -0.28", "Ga 1.98 1.66 0.52", "Ga 0.10 0.58 -2.57", "Ga -1.97 1.44 0.70"], "next_state_found": {"method": "HSE06", "higher_by_eV": {"HSE06": 0.36}, "net_spin_μB": 2, "structure": "One In lies 0.39 Å from a 4-fold site of Ga, with 3 N at 2.07 Å and 1 P at 2.46 Å. One P lies on a 4-fold site of N, with 3 Ga at 2.24 to 2.28 Å and 1 In at 2.46 Å. Those two atoms are 2.46 Å apart. Its largest moments, in μB, are 0.67 on P and 0.11 on N."}}, {"method": "HSE06", "charge": 1, "stable_for_fermi_levels_eV": [0.07, 0.25], "net_spin_μB": 1, "structure": "One In lies 0.38 Å from a 4-fold site of Ga, with 3 N at 2.07 Å and 1 P at 2.45 Å. One P lies on a 4-fold site of N, with 3 Ga at 2.23 Å and 1 In at 2.45 Å. Those two atoms are 2.45 Å apart. Its largest moments, in μB, are 0.43 on P.", "energy_eV": {"HSE06": -2186.646}, "of_which_Kumagai_Oba_correction_eV": 0.284, "nearest_atoms": ["In 0.00 0.00 -1.23", "P 0.00 0.00 1.23", "N -1.77 -1.02 -1.57", "N 0.00 2.04 -1.56", "N 1.77 -1.02 -1.56", "Ga 0.00 2.15 1.82", "Ga -1.87 -1.07 1.81", "Ga 1.86 -1.07 1.82"], "next_state_found": {"method": "HSE06", "higher_by_eV": {"HSE06": 0.04}, "net_spin_μB": 1, "structure": "One P lies on a 4-fold site of N, with 3 Ga at 2.22 to 2.24 Å and 1 In at 2.42 Å. One In lies on a 4-fold site of Ga, with 3 N at 2.06 to 2.07 Å and 1 P at 2.42 Å. Those two atoms are 2.42 Å apart. Its largest moments, in μB, are 0.42 on P."}}, {"method": "HSE06", "charge": 0, "stable_for_fermi_levels_eV": [0.25, 3.2], "net_spin_μB": 0, "structure": "One In lies 0.30 Å from a 4-fold site of Ga, with 3 N at 2.10 Å and 1 P at 2.35 Å. One P lies on a 4-fold site of N, with 3 Ga at 2.20 Å and 1 In at 2.35 Å. Those two atoms are 2.35 Å apart.", "energy_eV": {"HSE06": -2186.391}, "of_which_Kumagai_Oba_correction_eV": 0, "nearest_atoms": ["In 0.00 0.00 -1.17", "P 0.00 0.00 1.17", "N -1.77 -1.02 -1.63", "N 0.01 2.05 -1.62", "N 1.78 -1.02 -1.62", "Ga -1.82 -1.05 1.82", "Ga 0.00 2.10 1.82", "Ga 1.82 -1.05 1.82"], "next_state_found": {"method": "HSE06", "higher_by_eV": {"HSE06": 0.04}, "net_spin_μB": 0, "structure": "One P lies on a 4-fold site of N, with 3 Ga at 2.19 to 2.21 Å and 1 In at 2.34 Å. One In lies on a 4-fold site of Ga, with 3 N at 2.09 to 2.10 Å and 1 P at 2.34 Å. Those two atoms are 2.34 Å apart."}}], "search": {"charges_tried": [-2, -1, 0, 1, 2, 3, 4], "r2SCAN_relaxations_in_the_small_cell": 302, "r2SCAN_relaxations_in_the_main_cell": 33, "HSE06_relaxations": 19}, "host_crystal": {"lattice": "relaxed in r²SCAN", "primitive_cell_Å": ["3.1830 0.0000 0.0000", "-1.5915 2.7566 0.0000", "0.0000 0.0000 5.1833"], "atoms_Å": ["Ga 0.0000 1.8377 0.0001", "Ga 1.5915 0.9189 2.5917", "N 0.0000 1.8377 1.9530", "N 1.5915 0.9189 4.5447"], "static_permittivity_in_r2SCAN_xx_yy_zz": [9.6, 9.6, 10.6], "supercells": {"small": {"atoms": 72, "nearest_image_Å": 9.9}, "main": {"atoms": 156, "nearest_image_Å": 12.6, "matrix": [[3, -1, 1], [-2, -3, 2], [1, -2, -2]], "k_point": [0.23, 0.27, 0.25]}, "large": {"atoms": 312, "nearest_image_Å": 16.4}}}, "run_times": ["search of many r²SCAN relaxations, four at a time, in the small cell, 9 runs (72 atoms): 574 to 1,169 s each on 16 vCPUs (AMD EPYC, Intel Xeon).", "r²SCAN relaxation, in the main cell, 39 runs: 49 to 530 s each on 8 vCPUs (AMD EPYC, Intel Xeon).", "HSE06 band edges, in the primitive cell (4 atoms): 11 s on 32 vCPUs (AMD EPYC).", "r²SCAN band edges, in the primitive cell, 2 runs (4 atoms): 6 to 9 s each on 32 vCPUs (AMD EPYC).", "HSE06 relaxation, in the main cell, 20 runs: 6 to 37 s each on one H100.", "r²SCAN relaxation, in the large cell: 58 s on 32 vCPUs (AMD EPYC).", "r²SCAN relaxation, in the large cell, 3 runs: 6 to 11 s each on one H100."]}